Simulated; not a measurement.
{"formula": "SiC", "crystal": "4H-SiC", "space_group": "P6_3mc", "property": "how much a point defect lowers the lattice thermal conductivity", "of": {"defect": "Rh on C's site", "site": "2a (0, 0, 0.1874)", "charge": -1, "unpaired_electrons": 0, "guest's_distance_from_that_site_in_r²SCAN_Å": 0.56, "masses_amu": {"Rh": 102.9, "C": 12.0}, "1e20_per_cm3_as_percent_of_the_atoms": 0.1}, "series": ["Defects on C's site in 4H-SiC, at a charge of −1, as scatterers of heat", "Rh on C's site in 4H-SiC, at each charge, as a scatterer of heat", "Rh on C's site in different crystals, at a charge of −1, as a scatterer of heat"], "method": {"programs": "VASP 6.6.1 for the forces, phono3py 4.13 for three-phonon scattering and the Boltzmann equation, FourPhonon 1.3 for four-phonon scattering, and our own scripts for the sum over the three lowest branches, isotope scattering (by Tamura's formula), relaxations, force constants and T-matrix", "steps": ["The defect's spin and starting structure were taken from a separate search of ours in VASP, among several structures.", "It was relaxed in r²SCAN in supercells of 72 and 256 sites, and from r²SCAN's structure in HSE06 and in PBEsol in 72, each at that method's own lattice constants, in a uniform background charge. Since one k-point can distort a defect in the small supercell, r²SCAN relaxed it there with 3 symmetric ones, and the force that one alone then leaves was taken out of the other two methods' relaxations. Its distances and stretching constants are given for the large supercell in r²SCAN, and for the small one in the other two.", "In each of those, force constants were calculated for the guest and its first neighbours, and for any far-moved or spin-bearing atoms and their neighbours, by moves of ±0.02 Å, with symmetry used for equivalent atoms. In r²SCAN's small supercell that was done for the nearest 18 atoms, out to about the second neighbours, and every method takes the outer ones' part from there. HSE06 and PBEsol take the change from the small supercell to the large one from r²SCAN. Further out, to about 8 Å, the change in the force constants comes from the defect's strain and the pure crystal's third-order constants.", "Each phonon's rate of scattering is the T-matrix's, which holds to all orders for one defect in an endless crystal (after Mingo and others, 2010). It's averaged over the defect's orientations, multiplied by the concentration, and added to the phonon's other rates. A rate that is given for a frequency is a weighted mean over the phonons within about 12% of it, each scaled to it as the fourth power (or within about 20% and as the square, for the pure crystal's). So near a sharp resonance it can be far from the rate at that very frequency. Mass and bonds interfere, so their separate parts don't add up to the whole. A resonance here is a frequency at which one scattering channel's phase shift rises through an odd multiple of π/2, where that channel scatters as strongly as it can. It may be sharp or very broad, and is counted only if the shift goes on by at least 0.1π before it falls back. The shifts are found with the crystal's spectrum smoothed over about 0.2% of its highest frequency, so a resonance that needs a sharper feature of that spectrum, such as a flat band's edge, isn't counted. In 200 tests on coarser grids of frequencies and wavevectors, 96% gave the same result within 3%. In the others the lowest resonance moved by up to 60%, or was found on only one grid.", "The pure crystal was relaxed in each method, at 0 K and with no thermal expansion. HSE06's was relaxed in r²SCAN with the hybrid's change in the forces and stress added, as found in a supercell of 72 atoms.", "Its harmonic force constants come from moving each atom by ±0.02 Å, in r²SCAN in a supercell of 256 atoms. HSE06's and PBEsol's are those, plus the method's own difference from r²SCAN in 72 atoms. Each supercell has one k-point, away from Γ, and a cutoff of 420 eV. The dipoles' long-range part has VASP's Born charges in PBEsol, and the electronic permittivity in r²SCAN from our DFT code. It's multiplied by 1.02 in HSE06 and 0.92 in PBEsol, as fitted to their distant force constants.", "Its third- and fourth-order constants were fitted to the forces in small, randomly shaken supercells, in r²SCAN and in PBEsol. HSE06 has no fit of its own. It takes r²SCAN's, with the third order multiplied by 1.03, the ratio of the two methods' cubic forces in one shaken supercell.", "The conductivity is the lattice's alone, with three-phonon, four-phonon and natural isotope scattering, and is a mean over directions unless one is named. Relaxation times were summed over a mesh of 3,703 wavevectors, except in the three lowest branches, which our own script summed over 6,000 distinct ones that crowd towards Γ. There the three- and four-phonon rates are interpolated, with the three-phonon ones near Γ calculated on meshes two and four times as fine. For longer waves than were calculated, both are taken to fall as the square of the frequency. What the full solution of the Boltzmann equation adds to the relaxation times' result was taken from a mesh of 1,125 wavevectors, and the tunnelling between branches was added."], "known_error": "This method missed our pass mark against measurements at 300 K. For 11 impurities that give few free carriers, r²SCAN's added thermal resistivity is typically off by a factor of 1.6, either way, where the mark was 1.5. The worst three are off by 2.5 to 3, and the conductivity itself typically by 22%. Of 21 pairs of their samples that differ clearly, 15 are in the right order. A twelfth impurity gave no result. It's much worse for dopants that give free carriers. For five in Si, 3C-SiC and GaN, the measured added resistivity is typically four times r²SCAN's, and can be far more, probably because the carriers' own scattering is left out. So these values aren't those of a crystal with that many free carriers. The change in the force constants is cut off beyond the nearest atoms, in every method alike. Against r²SCAN's own forces for a frozen sound wave, on ten dopants, that put the bonds' part of the scattering off by about 10% in the middle of the acoustic band, and by a typical factor of 1.5 (2.7 at worst) at the lowest frequencies tested, either way. Against published calculations of 12 defects, r²SCAN's added resistivity is within 40% for nine. For three shallow dopants it's about two to four times smaller than theirs, which we haven't explained."}, "results": {"r²SCAN": {"mean_conductivity_at_300_K_without_free_carriers_W_per_m_K": {"pure": 412, "1e17 per cm³": 407, "1e18 per cm³": 376, "1e19 per cm³": 280, "1e20 per cm³": 132, "1e21 per cm³": 40.9}, "defects_per_cm3_that_lower_it_by": {"a tenth": 1.2e+18, "half": 3.2e+19}, "with_1e20_defects_per_cm3": {"fall_at_300_K_percent": 68, "added_thermal_resistivity_at_300_K_m_K_per_kW": 5.2, "conductivity_at_300_K_with_part_of_the_scattering_W_per_m_K": {"the change of mass alone": 155, "the change of the bonds alone": 230}, "other_conductivities_W_per_m_K": {"across c, at 300 K": {"pure": 438, "with_defects": 135}, "along c, at 300 K": {"pure": 360, "with_defects": 126}, "at 200 K": {"pure": 898, "with_defects": 199}, "at 400 K": {"pure": 260, "with_defects": 103}, "at 600 K": {"pure": 150, "with_defects": 74.1}, "with boundaries that limit free paths to 20 nm, at 300 K": {"pure": 32.1, "with_defects": 22.9}, "with boundaries that limit free paths to 100 nm, at 300 K": {"pure": 93.8, "with_defects": 44.0}, "with boundaries that limit free paths to 1000 nm, at 300 K": {"pure": 233, "with_defects": 68.3}}, "below_which_half_of_the_heat_is_carried_by_relaxation_times_at_300_K": {"frequency_THz": {"pure": 5.1}, "free_path_nm": {"pure": 700}}, "mean_scattering_rates_of_phonons_at_300_K_per_ns": {"2 THz": {"by_the_defects": 1.4, "by_their_mass_alone": 0.94, "by_their_bonds_alone": 0.19, "in_the_pure_crystal": 1.9}, "3 THz": {"by_the_defects": 14, "by_their_mass_alone": 6.9, "by_their_bonds_alone": 1.0, "in_the_pure_crystal": 6.6}, "4 THz": {"by_the_defects": 230, "by_their_mass_alone": 43, "by_their_bonds_alone": 3.9, "in_the_pure_crystal": 6.6}, "6 THz": {"by_the_defects": 150, "by_their_mass_alone": 370, "by_their_bonds_alone": 36, "in_the_pure_crystal": 22}, "8 THz": {"by_the_defects": 120, "by_their_mass_alone": 89, "by_their_bonds_alone": 140, "in_the_pure_crystal": 30}, "12 THz": {"by_the_defects": 140, "by_their_mass_alone": 74, "by_their_bonds_alone": 110, "in_the_pure_crystal": 100}}}, "lowest_resonance": {"frequency_THz": 4.5}, "the_guest's_neighbours": [{"to": "3 Si", "distance_Å": 2.22, "stretching_constant_eV_per_Å2": 13.0}, {"to": "1 Si", "distance_Å": 2.25, "stretching_constant_eV_per_Å2": 12.3}], "C's_neighbours_in_the_pure_crystal": [{"to": "4 Si", "distance_Å": 1.89, "stretching_constant_eV_per_Å2": 10.1}], "principal_stiffnesses_against_moving_that_atom_alone_eV_per_Å2": {"Rh": [20.1, 20.6, 28.3], "C in the pure crystal": [25.3, 25.3, 25.5]}}, "HSE06": {"mean_conductivity_at_300_K_without_free_carriers_W_per_m_K": {"pure": 454, "1e17 per cm³": 447, "1e18 per cm³": 409, "1e19 per cm³": 298, "1e20 per cm³": 137, "1e21 per cm³": 42.2}, "defects_per_cm3_that_lower_it_by": {"a tenth": 1e+18, "half": 2.7e+19}, "with_1e20_defects_per_cm3": {"fall_at_300_K_percent": 70, "added_thermal_resistivity_at_300_K_m_K_per_kW": 5.1, "conductivity_at_300_K_with_part_of_the_scattering_W_per_m_K": {"the change of mass alone": 163, "the change of the bonds alone": 244}, "other_conductivities_W_per_m_K": {"across c, at 300 K": {"pure": 482, "with_defects": 140}, "along c, at 300 K": {"pure": 396, "with_defects": 131}, "at 200 K": {"pure": 973, "with_defects": 204}, "at 400 K": {"pure": 287, "with_defects": 107}, "at 600 K": {"pure": 165, "with_defects": 77.9}, "with boundaries that limit free paths to 20 nm, at 300 K": {"pure": 33.0, "with_defects": 23.4}, "with boundaries that limit free paths to 100 nm, at 300 K": {"pure": 98.2, "with_defects": 45.0}, "with boundaries that limit free paths to 1000 nm, at 300 K": {"pure": 251, "with_defects": 69.8}}, "below_which_half_of_the_heat_is_carried_by_relaxation_times_at_300_K": {"frequency_THz": {"pure": 5.1}, "free_path_nm": {"pure": 820}}, "mean_scattering_rates_of_phonons_at_300_K_per_ns": {"2 THz": {"by_the_defects": 1.4, "by_their_mass_alone": 0.94, "by_their_bonds_alone": 0.19, "in_the_pure_crystal": 1.8}, "3 THz": {"by_the_defects": 14, "by_their_mass_alone": 6.9, "by_their_bonds_alone": 1.1, "in_the_pure_crystal": 6.0}, "4 THz": {"by_the_defects": 220, "by_their_mass_alone": 42, "by_their_bonds_alone": 4.1, "in_the_pure_crystal": 5.9}, "6 THz": {"by_the_defects": 150, "by_their_mass_alone": 370, "by_their_bonds_alone": 37, "in_the_pure_crystal": 20}, "8 THz": {"by_the_defects": 120, "by_their_mass_alone": 88, "by_their_bonds_alone": 140, "in_the_pure_crystal": 30}, "12 THz": {"by_the_defects": 140, "by_their_mass_alone": 73, "by_their_bonds_alone": 110, "in_the_pure_crystal": 91}}}, "lowest_resonance": {"frequency_THz": 4.5}, "the_guest's_neighbours": [{"to": "3 Si", "distance_Å": 2.21, "stretching_constant_eV_per_Å2": 12.9}, {"to": "1 Si", "distance_Å": 2.24, "stretching_constant_eV_per_Å2": 12.5}], "C's_neighbours_in_the_pure_crystal": [{"to": "4 Si", "distance_Å": 1.88, "stretching_constant_eV_per_Å2": 10.6}], "principal_stiffnesses_against_moving_that_atom_alone_eV_per_Å2": {"Rh": [19.6, 20.2, 28.5], "C in the pure crystal": [26.1, 26.1, 26.2]}}, "PBEsol": {"mean_conductivity_at_300_K_without_free_carriers_W_per_m_K": {"pure": 415, "1e17 per cm³": 408, "1e18 per cm³": 370, "1e19 per cm³": 269, "1e20 per cm³": 125, "1e21 per cm³": 38.9}, "defects_per_cm3_that_lower_it_by": {"a tenth": 9.1e+17, "half": 2.7e+19}, "with_1e20_defects_per_cm3": {"fall_at_300_K_percent": 70, "added_thermal_resistivity_at_300_K_m_K_per_kW": 5.6, "conductivity_at_300_K_with_part_of_the_scattering_W_per_m_K": {"the change of mass alone": 150, "the change of the bonds alone": 214}, "other_conductivities_W_per_m_K": {"across c, at 300 K": {"pure": 440, "with_defects": 128}, "along c, at 300 K": {"pure": 363, "with_defects": 119}, "at 200 K": {"pure": 888, "with_defects": 185}, "at 400 K": {"pure": 262, "with_defects": 97.6}, "at 600 K": {"pure": 151, "with_defects": 70.7}, "with boundaries that limit free paths to 20 nm, at 300 K": {"pure": 31.6, "with_defects": 22.4}, "with boundaries that limit free paths to 100 nm, at 300 K": {"pure": 92.0, "with_defects": 42.8}, "with boundaries that limit free paths to 1000 nm, at 300 K": {"pure": 230, "with_defects": 65.5}}, "below_which_half_of_the_heat_is_carried_by_relaxation_times_at_300_K": {"frequency_THz": {"pure": 4.9}, "free_path_nm": {"pure": 850}}, "mean_scattering_rates_of_phonons_at_300_K_per_ns": {"2 THz": {"by_the_defects": 1.7, "by_their_mass_alone": 1.1, "by_their_bonds_alone": 0.26, "in_the_pure_crystal": 2.2}, "3 THz": {"by_the_defects": 21, "by_their_mass_alone": 8.6, "by_their_bonds_alone": 1.5, "in_the_pure_crystal": 6.0}, "4 THz": {"by_the_defects": 420, "by_their_mass_alone": 59, "by_their_bonds_alone": 6.0, "in_the_pure_crystal": 5.8}, "6 THz": {"by_the_defects": 120, "by_their_mass_alone": 290, "by_their_bonds_alone": 65, "in_the_pure_crystal": 23}, "8 THz": {"by_the_defects": 120, "by_their_mass_alone": 74, "by_their_bonds_alone": 130, "in_the_pure_crystal": 35}, "12 THz": {"by_the_defects": 140, "by_their_mass_alone": 76, "by_their_bonds_alone": 110, "in_the_pure_crystal": 100}}}, "lowest_resonance": {"frequency_THz": 4.2}, "the_guest's_neighbours": [{"to": "3 Si", "distance_Å": 2.22, "stretching_constant_eV_per_Å2": 12.4}, {"to": "1 Si", "distance_Å": 2.24, "stretching_constant_eV_per_Å2": 12.6}], "C's_neighbours_in_the_pure_crystal": [{"to": "4 Si", "distance_Å": 1.89, "stretching_constant_eV_per_Å2": 10.2}], "principal_stiffnesses_against_moving_that_atom_alone_eV_per_Å2": {"Rh": [18.5, 19.2, 27.3], "C in the pure crystal": [24.3, 24.3, 24.3]}}}, "agreement": "At 300 K, 1e20 of these defects per cm³ lower the mean conductivity by 68% in r²SCAN, 70% in HSE06 and 70% in PBEsol. So the methods agree closely on the added resistivity, whose largest value is 1.10 times the smallest. Beside that of the C that it replaces, the guest's mean stiffness is 9% lower in r²SCAN, 13% lower in HSE06 and 11% lower in PBEsol. In every method the change of mass alone scatters more than that of the bonds. The lowest resonance is at 4.5 THz in r²SCAN, 4.5 THz in HSE06 and 4.2 THz in PBEsol.", "structure": {"host": {"cell_in_Å": {"r²SCAN": {"a": 3.076, "c": 10.071}, "HSE06": {"a": 3.069, "c": 10.048}, "PBEsol": {"a": 3.079, "c": 10.08}}, "sites_in_r²SCAN": [["Si", "2a", 0.0, 0.0, 0.0], ["Si", "2b", 0.3333, 0.6667, 0.25], ["C", "2a", 0.0, 0.0, 0.1874], ["C", "2b", 0.3333, 0.6667, 0.4381]], "starting_structure": "a calculated one from the Alexandria database"}, "the_guest's_place_in_r²SCAN_as_fractions_of_the_cell": [0.798, 0.9, 0.205], "nearby_atoms_in_r²SCAN_in_Å_from_the_guest_with_x_along_a_and_y_in_the_plane_of_a_and_b": [["Rh", 0.0, 0.0, 0.0], ["Si", 0.47, 0.27, -2.15], ["Si", 0.47, 2.11, 0.47], ["Si", 2.06, -0.65, 0.48], ["Si", -1.83, -1.06, 0.76], ["C", -2.65, 0.34, -0.23], ["C", -1.03, -2.47, -0.23], ["C", -1.09, -0.63, 2.42], ["Si", 0.48, 0.28, 2.95], ["C", -1.08, 2.98, -0.18], ["C", -1.08, 1.18, -2.74], ["C", 0.48, -1.53, -2.74], ["C", 2.04, -2.43, -0.18], ["C", 0.47, 2.08, 2.38], ["C", 2.04, -0.63, 2.38], ["Si", -2.6, 0.28, -2.08], ["Si", -2.6, 2.06, 0.45], ["Si", 0.48, -3.28, 0.45], ["Si", -1.06, -2.4, -2.08]]}, "notes": {"on all the methods": ["These values are for this defect alone, spread at random, with no clusters or precipitates. The higher concentrations may be far more than the crystal can dissolve.", "A charged defect comes with free carriers or with other defects that balance its charge, and their own scattering is left out, as is any heat that carriers conduct. For a shallow dopant, the free carriers can scatter more than the dopant does.", "The charge's pull on the ions is included only within the supercell. In 16 tests in r²SCAN, carrying it on to 11 Å by Coulomb's law typically raised the added resistivity by about 10% (from −4 to +21%), so it's probably a little low here, unless other charges screen that pull. The rates at the lowest frequencies typically rose by half, and at most nearly threefold, while some others fell. In 56 more tests it moved the lowest resonance by over 10% in about a tenth, and at most by a factor of two.", "In r²SCAN the guest has moved 0.6 Å off the site of the C that it replaces, so it isn't a plain substitution.", "Spin–orbit coupling is left out.", "In r²SCAN, the added resistivity at 1e20 per cm³ changes by 4.1% without the finest mesh of wavevectors, by relaxation times, and by 1.7% if the second neighbours' own force constants come from the strain alone.", "In the small supercell, one k-point leaves a force of up to 0.23 eV/Å in r²SCAN on the structure that was relaxed with several. So the defect feels its periodic images strongly there, and the other methods' differences from r²SCAN are less sure.", "The pure crystal's own force constants and scattering rates were calculated once beforehand, in 392 core-hours, which the runs below leave out.", "VASP prints its BRMIX warning once in a charged cell's first, rough run, since that starts from neutral atoms' density. That one is harmless."]}, "run_times": ["r²SCAN relaxation in VASP, 2 runs (72 to 256 atoms): 318 to 1,515 s each on 32 vCPUs (AMD EPYC, Intel Xeon).", "r²SCAN relaxation in VASP (72 atoms): 67 s on 16 vCPUs (Intel Xeon).", "r²SCAN force constants in VASP (72 atoms): 2,772 s on 16 vCPUs (AMD EPYC).", "the change in the force constants, and the supercell's stability, 4 runs: 1 to 2 s each on 4 vCPUs (AMD EPYC, Intel Xeon).", "r²SCAN force constants in VASP, 6 runs (256 atoms): 1,190 to 2,328 s each on 32 vCPUs (AMD EPYC, Intel Xeon).", "the T-matrix, and the Boltzmann equation in phono3py, 3 runs: 248 to 259 s each on 16 vCPUs (Intel Xeon).", "the scattering's phase shifts, for any resonances, 3 runs: 68 to 70 s each on 16 vCPUs (AMD EPYC).", "HSE06 relaxation in VASP (72 atoms): 366 s on 16 vCPUs (AMD EPYC).", "HSE06 force constants in VASP, 2 runs (72 atoms): 562 to 1,917 s each on 16 vCPUs (AMD EPYC).", "PBEsol relaxation in VASP (72 atoms): 99 s on 16 vCPUs (Intel Xeon).", "PBEsol force constants in VASP (72 atoms): 385 s on 16 vCPUs (Intel Xeon)."]}